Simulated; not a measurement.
{"material": "Bi(0001) on Hf-ended HfB₂(0001) (aluminium diboride structure)", "family": "metal films on borides", "design": {"metal": "Bi(0001)", "substrate": "HfB2(0001):Hf"}, "interface": "Bi(0001) on Hf-ended HfB₂(0001) (aluminium diboride structure)", "metal_structure": "α-arsenic", "model": "A clean film on a clean face, at 0 K. It is strained to a common cell with at least six of its atoms to a layer, and never to a smaller one or a multiple of that, even where the two lattices match, so it usually meets the face at many different sites. The work of adhesion is the work to part them, or twice the metal's surface energy if that is less. The contact angle follows from it by the Young–Dupré equation.", "method": "r²SCAN+rVV10 with PAW at 450 eV, in the DFT code. The learned potential PET-MAD searched for the face's reconstruction and the film's placing, and DFT relaxed the lowest that it found, with the ceramic's lower half held and the film's outer layers rigid. There is no dipole correction. The metal's surface energy is for the film's own strain, by r²SCAN+rVV10, with its own PAW datasets and a smooth cutoff centred on 330 eV. The crystal was strained in the plane as the film is, and its planes' spacing was relaxed. A slab of eight such planes, with one cell in the plane and so no room to reconstruct, was relaxed, and counted from that crystal. With no strain that method gives 0.31 J/m², against 0.31 at 450 eV in the DFT code. Each material's crystal, the ceramic's surface energy and an insulator's band edges were calculated once beforehand, and aren't among this design's timed runs. The crystals and edges are from the DFT code, and a surface energy whose method isn't given above is from the DFT code.", "check_against_measurements": {"summary": "The work of adhesion was compared with published wetting, mostly read at second hand (Samsonov 1973, Passerone 2006 and 2007, and others). Nearly all is of liquid drops, whose works were divided by 0.78, the median ratio of the liquids' measured tensions to the calculated surface energies. On 18 pairs, changes were 1.21 J/m² off, against 1.36 for predicting none. All 18 were calculated to wet fully, though 13 were measured at over 90°, perhaps on oxidised faces. Each value is then twice the metal's surface energy, whatever the substrate. With one disputed pair, Cu on TiB₂, the method is no better than predicting no change. The height is unchecked. Those pairs are all on TiB₂, ZrB₂ and HfB₂, so the other borides are unchecked, as are films of Sb, Bi and compounds.", "properties": {"work of adhesion": {"bar": "missed, with an error in a change of 1.21 J/m² where at most 0.45 was allowed, and 55% of signs right where 80% were needed", "least_change_taken_as_resolved": "1.3 J/m²"}}}, "warnings": ["There is no spin–orbit coupling, which weakens the bonds of metallic bismuth, and lowers the conduction edge of a compound of lead or bismuth."], "caution": "Some of these results are doubtful; see the notes after them.", "work_of_adhesion_J_per_m2": 0.46, "work_to_part_J_per_m2": 1.68, "work_to_part_before_sides_relax_J_per_m2": 1.87, "work_to_part_by_PET_MAD_J_per_m2": 1.73, "given_back_as_sides_relax_J_per_m2": {"film": 0.16, "ceramic": 0.03}, "contact_angle_degrees": 0, "metal_surface_energy_J_per_m2": 0.23, "ceramic_surface_energy_mean_of_both_faces_J_per_m2": 4.41, "first_layer_above_highest_ceramic_atom_angstrom": 2.53, "first_layer_to_nearest_ceramic_atom": {"Bi–Hf": {"least_angstrom": 2.82, "mean_angstrom": 2.9, "film_atoms": 7, "film_atoms_near_the_least": 7, "near_means_within_angstrom": 0.35}, "Bi–B": {"least_angstrom": 4.17, "mean_angstrom": 4.35, "film_atoms": 7, "film_atoms_near_the_least": 7, "near_means_within_angstrom": 0.35}}, "in_the_top_angstrom_of_a_cell_of_the_bare_face": "1 Hf", "area_angstrom2": 110.5, "film_principal_strains": [-0.0557, -0.0557], "angle_as_laid_between_film_shortest_in_plane_bond_and_face_shortest_repeat_degrees": 5.2, "k_mesh": [3, 3, 1], "crystals": ["Bi is indexed in R-3m, with a = 4.521 Å, c = 12.034 Å, as DFT relaxed it. It started from the Crystallography Open Database's entry 9009658, which PET-MAD relaxed first."], "structure_relaxed_by_PET_MAD": {"cell_angstrom": [[-10.963, 2.713, 0.0], [-7.831, -8.138, 0.0], [0.0, 0.0, 32.412]], "elements": ["Hf", "Hf", "Hf", "Hf", "Hf", "Hf", "Hf", "Hf", "Hf", "Hf", "Hf", "Hf", "Hf", "B", "B", "B", "B", "B", "B", "B", "B", "B", "B", "B", "B", "B", "B", "B", "B", "B", "B", "B", "B", "B", "B", "B", "B", "B", "B", "Hf", "Hf", "Hf", "Hf", "Hf", "Hf", "Hf", "Hf", "Hf", "Hf", "Hf", "Hf", "Hf", "B", "B", "B", "B", "B", "B", "B", "B", "B", "B", "B", "B", "B", "B", "B", "B", "B", "B", "B", "B", "B", "B", "B", "B", "B", "B", "Hf", "Hf", "Hf", "Hf", "Hf", "Hf", "Hf", "Hf", "Hf", "Hf", "Hf", "Hf", "Hf", "B", "B", "B", "B", "B", "B", "B", "B", "B", "B", "B", "B", "B", "B", "B", "B", "B", "B", "B", "B", "B", "B", "B", "B", "B", "B", "Bi", "Bi", "Bi", "Bi", "Bi", "Bi", "Bi", "Bi", "Bi", "Bi", "Bi", "Bi", "Bi", "Bi", "Bi", "Bi", "Bi", "Bi", "Bi", "Bi", "Bi", "Bi", "Bi", "Bi", "Bi", "Bi", "Bi", "Bi", "Bi", "Bi", "Bi", "Bi", "Bi", "Bi", "Bi", "Bi", "Bi", "Bi", "Bi", "Bi", "Bi", "Bi"], "positions_angstrom": [[-15.666, -5.411, 14.057], [-14.121, -2.707, 14.042], [-12.548, -0.012, 14.073], [-12.526, -5.423, 14.064], [-10.949, -2.708, 14.057], [-9.371, -0.006, 14.078], [-9.385, -5.399, 14.044], [-7.811, -2.711, 14.013], [-6.247, -0.021, 14.031], [-6.268, -5.399, 14.007], [-4.711, -2.718, 14.01], [-3.141, -0.014, 14.047], [-10.966, 2.736, 14.089], [-7.83, 0.91, 12.365], [-14.096, -4.52, 12.355], [-12.528, -1.808, 12.364], [-4.695, 0.908, 12.349], [-10.965, -4.517, 12.355], [-9.396, -1.799, 12.354], [-9.398, -7.232, 12.367], [-7.835, -4.517, 12.326], [-6.262, -1.804, 12.319], [-17.235, -4.521, 12.36], [-4.697, -4.521, 12.323], [-3.126, -1.811, 12.348], [-10.962, 0.907, 12.385], [-14.094, -6.328, 12.364], [-12.531, -3.615, 12.366], [-10.962, -0.898, 12.369], [-10.962, -6.326, 12.365], [-9.399, -3.609, 12.345], [-7.831, -0.896, 12.341], [-7.837, -6.33, 12.348], [-6.266, -3.614, 12.311], [-4.693, -0.903, 12.335], [-15.665, -3.619, 12.344], [-14.092, -0.906, 12.342], [-1.562, -0.906, 12.367], [-9.402, 1.811, 12.37], [-15.664, -5.426, 10.633], [-14.09, -2.714, 10.628], [-12.523, 0.003, 10.632], [-12.529, -5.422, 10.632], [-10.967, -2.707, 10.633], [-9.401, 0.008, 10.633], [-9.403, -5.426, 10.629], [-7.837, -2.707, 10.62], [-6.266, 0.01, 10.626], [-6.267, -5.43, 10.622], [-4.693, -2.709, 10.618], [-3.127, 0.005, 10.631], [-0.002, -0.002, 10.634], [-7.831, 0.904, 8.891], [-14.096, -4.521, 8.891], [-12.529, -1.808, 8.891], [-4.698, 0.904, 8.891], [-10.963, -4.521, 8.891], [-9.397, -1.808, 8.891], [-9.397, -7.234, 8.891], [-7.831, -4.521, 8.891], [-6.265, -1.808, 8.891], [-17.228, -4.521, 8.891], [-4.698, -4.521, 8.891], [-3.132, -1.808, 8.891], [-10.963, 0.904, 8.891], [-14.096, -6.33, 8.891], [-12.529, -3.617, 8.891], [-10.963, -0.904, 8.891], [-10.963, -6.33, 8.891], [-9.397, -3.617, 8.891], [-7.831, -0.904, 8.891], [-7.831, -6.33, 8.891], [-6.265, -3.617, 8.891], [-4.698, -0.904, 8.891], [-15.662, -3.617, 8.891], [-14.096, -0.904, 8.891], [-1.566, -0.904, 8.891], [-9.397, 1.808, 8.891], [-15.662, -5.425, 7.114], [-14.096, -2.713, 7.114], [-12.529, 0.0, 7.114], [-12.529, -5.425, 7.114], [-10.963, -2.713, 7.114], [-9.397, -0.0, 7.114], [-9.397, -5.425, 7.114], [-7.831, -2.713, 7.114], [-6.265, 0.0, 7.114], [-6.265, -5.425, 7.114], [-4.698, -2.713, 7.114], [-3.132, 0.0, 7.114], [0.0, 0.0, 7.114], [-7.83, 0.905, 5.5], [-14.095, -4.521, 5.5], [-12.529, -1.808, 5.5], [-4.698, 0.905, 5.5], [-10.962, -4.521, 5.5], [-9.396, -1.808, 5.5], [-9.396, -7.234, 5.5], [-7.83, -4.521, 5.5], [-6.264, -1.808, 5.5], [-17.227, -4.521, 5.5], [-4.698, -4.521, 5.5], [-3.132, -1.808, 5.5], [-10.962, 0.905, 5.5], [-14.096, -6.33, 5.5], [-12.53, -3.617, 5.5], [-10.964, -0.905, 5.5], [-10.964, -6.33, 5.5], [-9.398, -3.617, 5.5], [-7.832, -0.905, 5.5], [-7.832, -6.33, 5.5], [-6.265, -3.617, 5.5], [-4.699, -0.905, 5.5], [-15.662, -3.617, 5.5], [-14.096, -0.905, 5.5], [-1.567, -0.905, 5.5], [-9.398, 1.808, 5.5], [-10.976, 0.791, 16.663], [-15.177, 0.434, 16.83], [-17.019, -3.559, 16.763], [-19.519, 0.031, 16.815], [-21.207, -3.934, 16.679], [-23.687, -0.301, 16.692], [-17.8, 3.866, 16.681], [-18.988, -4.944, 18.612], [-15.456, 2.912, 18.543], [-17.229, -1.044, 18.63], [-19.76, 2.46, 18.633], [-21.517, -1.449, 18.523], [-12.962, -0.575, 18.627], [-25.707, -1.836, 18.496], [-8.96, 2.208, 21.288], [-13.211, 1.82, 21.288], [-15.001, -2.055, 21.288], [-17.462, 1.433, 21.288], [-19.252, -2.442, 21.288], [-21.713, 1.045, 21.288], [-23.503, -2.83, 21.288], [-10.974, 0.787, 22.901], [-15.225, 0.4, 22.901], [-17.015, -3.476, 22.901], [-19.476, 0.012, 22.901], [-21.266, -3.863, 22.901], [-23.727, -0.376, 22.901], [-17.686, 3.887, 22.901], [-19.028, -4.897, 25.299], [-15.449, 2.854, 25.299], [-17.239, -1.021, 25.299], [-19.7, 2.466, 25.299], [-21.49, -1.409, 25.299], [-12.988, -0.634, 25.299], [-25.741, -1.796, 25.299], [-8.96, 2.208, 26.912], [-13.211, 1.82, 26.912], [-15.001, -2.055, 26.912], [-17.462, 1.433, 26.912], [-19.252, -2.442, 26.912], [-21.713, 1.045, 26.912], [-23.503, -2.83, 26.912]]}, "structure_relaxed_by_DFT": {"cell_angstrom": [[-10.963, 2.713, 0.0], [-7.831, -8.138, 0.0], [0.0, 0.0, 32.412]], "elements": ["Hf", "Hf", "Hf", "Hf", "Hf", "Hf", "Hf", "Hf", "Hf", "Hf", "Hf", "Hf", "Hf", "B", "B", "B", "B", "B", "B", "B", "B", "B", "B", "B", "B", "B", "B", "B", "B", "B", "B", "B", "B", "B", "B", "B", "B", "B", "B", "Hf", "Hf", "Hf", "Hf", "Hf", "Hf", "Hf", "Hf", "Hf", "Hf", "Hf", "Hf", "Hf", "B", "B", "B", "B", "B", "B", "B", "B", "B", "B", "B", "B", "B", "B", "B", "B", "B", "B", "B", "B", "B", "B", "B", "B", "B", "B", "Hf", "Hf", "Hf", "Hf", "Hf", "Hf", "Hf", "Hf", "Hf", "Hf", "Hf", "Hf", "Hf", "B", "B", "B", "B", "B", "B", "B", "B", "B", "B", "B", "B", "B", "B", "B", "B", "B", "B", "B", "B", "B", "B", "B", "B", "B", "B", "Bi", "Bi", "Bi", "Bi", "Bi", "Bi", "Bi", "Bi", "Bi", "Bi", "Bi", "Bi", "Bi", "Bi", "Bi", "Bi", "Bi", "Bi", "Bi", "Bi", "Bi", "Bi", "Bi", "Bi", "Bi", "Bi", "Bi", "Bi", "Bi", "Bi", "Bi", "Bi", "Bi", "Bi", "Bi", "Bi", "Bi", "Bi", "Bi", "Bi", "Bi", "Bi"], "positions_angstrom": [[-15.666, -5.419, 14.095], [-14.124, -2.704, 14.044], [-12.551, -0.005, 14.096], [-12.528, -5.43, 14.1], [-10.952, -2.709, 14.088], [-9.378, -0.008, 14.102], [-9.376, -5.399, 14.052], [-7.812, -2.715, 13.976], [-6.256, -0.029, 14.022], [-6.267, -5.407, 13.979], [-4.713, -2.72, 13.972], [-3.142, -0.018, 14.075], [-10.961, 2.727, 14.124], [-7.833, 0.908, 12.386], [-14.097, -4.525, 12.395], [-12.527, -1.808, 12.389], [-4.693, 0.906, 12.388], [-10.966, -4.519, 12.396], [-9.403, -1.8, 12.376], [-9.396, -7.237, 12.394], [-7.836, -4.521, 12.341], [-6.262, -1.806, 12.331], [-17.232, -4.531, 12.382], [-4.698, -4.527, 12.338], [-3.123, -1.808, 12.37], [-10.962, 0.906, 12.413], [-14.094, -6.327, 12.395], [-12.529, -3.619, 12.401], [-10.964, -0.901, 12.403], [-10.962, -6.329, 12.399], [-9.403, -3.611, 12.365], [-7.833, -0.897, 12.361], [-7.837, -6.336, 12.374], [-6.265, -3.618, 12.317], [-4.69, -0.903, 12.351], [-15.664, -3.626, 12.366], [-14.089, -0.908, 12.363], [-1.562, -0.904, 12.403], [-9.398, 1.808, 12.407], [-15.661, -5.429, 10.647], [-14.089, -2.718, 10.64], [-12.524, 0.001, 10.648], [-12.529, -5.425, 10.65], [-10.967, -2.712, 10.647], [-9.401, 0.004, 10.648], [-9.403, -5.429, 10.641], [-7.837, -2.71, 10.625], [-6.264, 0.008, 10.636], [-6.266, -5.434, 10.628], [-4.692, -2.712, 10.624], [-3.127, 0.004, 10.645], [-0.0, -0.004, 10.65], [-7.831, 0.904, 8.891], [-14.096, -4.521, 8.891], [-12.529, -1.808, 8.891], [-4.698, 0.904, 8.891], [-10.963, -4.521, 8.891], [-9.397, -1.808, 8.891], [-9.397, -7.234, 8.891], [-7.831, -4.521, 8.891], [-6.265, -1.808, 8.891], [-17.228, -4.521, 8.891], [-4.698, -4.521, 8.891], [-3.132, -1.808, 8.891], [-10.963, 0.904, 8.891], [-14.096, -6.33, 8.891], [-12.529, -3.617, 8.891], [-10.963, -0.904, 8.891], [-10.963, -6.33, 8.891], [-9.397, -3.617, 8.891], [-7.831, -0.904, 8.891], [-7.831, -6.33, 8.891], [-6.265, -3.617, 8.891], [-4.698, -0.904, 8.891], [-15.662, -3.617, 8.891], [-14.096, -0.904, 8.891], [-1.566, -0.904, 8.891], [-9.397, 1.808, 8.891], [-15.662, -5.425, 7.114], [-14.096, -2.713, 7.114], [-12.529, 0.0, 7.114], [-12.529, -5.425, 7.114], [-10.963, -2.713, 7.114], [-9.397, 0.0, 7.114], [-9.397, -5.425, 7.114], [-7.831, -2.713, 7.114], [-6.265, 0.0, 7.114], [-6.265, -5.425, 7.114], [-4.698, -2.713, 7.114], [-3.132, 0.0, 7.114], [0.0, 0.0, 7.114], [-7.83, 0.905, 5.5], [-14.095, -4.521, 5.5], [-12.529, -1.808, 5.5], [-4.698, 0.905, 5.5], [-10.962, -4.521, 5.5], [-9.396, -1.808, 5.5], [-9.396, -7.234, 5.5], [-7.83, -4.521, 5.5], [-6.264, -1.808, 5.5], [-17.227, -4.521, 5.5], [-4.698, -4.521, 5.5], [-3.132, -1.808, 5.5], [-10.962, 0.905, 5.5], [-14.096, -6.33, 5.5], [-12.53, -3.617, 5.5], [-10.964, -0.905, 5.5], [-10.964, -6.33, 5.5], [-9.398, -3.617, 5.5], [-7.832, -0.905, 5.5], [-7.832, -6.33, 5.5], [-6.265, -3.617, 5.5], [-4.699, -0.905, 5.5], [-15.662, -3.617, 5.5], [-14.096, -0.905, 5.5], [-1.567, -0.905, 5.5], [-9.398, 1.808, 5.5], [-10.977, 0.785, 16.578], [-15.152, 0.404, 16.717], [-17.042, -3.558, 16.673], [-19.546, 0.05, 16.695], [-21.225, -3.852, 16.621], [-23.807, -0.41, 16.649], [-17.662, 3.787, 16.638], [-19.008, -4.986, 18.572], [-15.294, 2.831, 18.563], [-17.251, -1.017, 18.619], [-19.794, 2.496, 18.585], [-21.563, -1.343, 18.475], [-12.924, -0.589, 18.578], [-25.842, -1.983, 18.489], [-8.958, 2.204, 21.153], [-13.209, 1.816, 21.153], [-14.999, -2.059, 21.153], [-17.46, 1.429, 21.153], [-19.25, -2.446, 21.153], [-21.712, 1.041, 21.153], [-23.501, -2.834, 21.153], [-10.972, 0.783, 22.766], [-15.223, 0.396, 22.766], [-17.013, -3.48, 22.766], [-19.474, 0.008, 22.766], [-21.264, -3.867, 22.766], [-23.725, -0.38, 22.766], [-17.684, 3.883, 22.766], [-19.027, -4.901, 25.164], [-15.447, 2.85, 25.164], [-17.237, -1.025, 25.164], [-19.698, 2.462, 25.164], [-21.488, -1.413, 25.164], [-12.986, -0.638, 25.164], [-25.739, -1.8, 25.164], [-8.958, 2.204, 26.777], [-13.209, 1.816, 26.777], [-14.999, -2.059, 26.777], [-17.46, 1.429, 26.777], [-19.25, -2.446, 26.777], [-21.712, 1.041, 26.777], [-23.501, -2.834, 26.777]]}, "work_of_adhesion_is_capped": "The calculated work to part is larger than the metal's own work of cohesion, so the work of adhesion is the latter. The work to part is the interface's, and a margin of under about 0.1 J/m² doesn't settle which would break first.", "notes_on_the_results": {"warnings": ["To fit the cell, the film's area is reduced by over 5%. The metal's surface energy is that strained film's. The comparison with measurements used unstrained ones, so it doesn't test this one.", "The work to part, the contact angle and any cap on the work of adhesion are the strained film's too. A thick film or a drop would shed the strain, and its values would need a less strained cell."]}, "run_times": ["search of a film's placings with PET-MAD (159 atoms): 78 s on 16 vCPUs (AMD EPYC).", "r²SCAN+rVV10 relaxation of a slab, 5 runs (42 to 159 atoms): 66 to 775 s each on 16 vCPUs (AMD EPYC).", "r²SCAN+rVV10 relaxation of a metal's crystal and slab, 2 runs (2 atoms): 14 to 59 s each on 16 vCPUs (AMD EPYC, Intel Xeon)."]}